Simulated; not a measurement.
{"formula": "FeSi2", "space_group": "Cmce", "property": "sound speeds, the Debye temperature, and rough estimates of the thermal conductivity", "method": {"name": "Christoffel's equation for sound, starting from the crystal as relaxed in LAK", "program": "VASP 6.6.1", "run_in": "LAK", "by_quantity": ["Debye temperature, longitudinal speed of sound, transverse speed of sound: LAK, from the elastic constants"], "in_general": "The elastic constants, from strained cells in the ground state's own method, give the speeds and the Debye temperature. Cahill's model gives the conductivity of a glass, and Slack's formula a rough one for the crystal, with no scattering calculated and the anharmonicity guessed from Poisson's ratio. In our test on 51 measured crystals, with r²SCAN's elastic constants, Slack's was typically off by a factor of 2.6, either way. The ground state's own program gives the stresses. Our own scripts fit the elastic constants to them, and apply the published formulas."}, "structure": {"cell": {"a": 9.836, "b": 7.733, "c": 7.804}, "sites": [["Fe", "8d", 0.2158, 0, 0], ["Fe", "8f", 0, 0.1918, 0.185], ["Si", "16g", 0.127, 0.0459, 0.7264], ["Si", "16g", 0.1283, 0.2256, 0.4484]], "relaxed_in": "LAK", "starting_structure": "a measured one from the Crystallography Open Database"}, "values": {"longitudinal_sound_speed_of_a_polycrystal_in_km/s": 8.78, "shear_sound_speed_of_a_polycrystal_in_km/s": 5.42, "Debye_mean_of_the_sound_speeds_in_km/s": 5.98, "highest_sound_speed_in_any_direction_in_km/s": 9.08, "lowest_sound_speed_in_any_direction_in_km/s": 5.25, "acoustic_impedance_of_a_polycrystal_in_MRayl": 44.0, "Debye_temperature_from_the_elastic_constants_in_K": 770, "least_lattice_thermal_conductivity_at_300_K_by_Cahill's_model_in_W/(m_K)": 1.46, "lattice_thermal_conductivity_at_300_K_by_Slack's_formula_in_W/(m_K)": 33.2}, "notes_on_the_results": {"notes": ["Sound, from the elastic constants by VASP's LAK: in a polycrystal 8.78 km/s lengthwise and 5.42 in shear, from a bulk modulus of 190 GPa, a shear modulus of 147 GPa and a density of 5.01 g/cm³. Its acoustic impedance is 44.0 MRayl.", "The three waves' speeds in km/s are 8.39, 5.51 and 5.31 along a; 9.08, 5.51 and 5.45 along b; 8.90, 5.45 and 5.31 along c. Over all directions they range from 5.25 to 9.08.", "Debye temperature: 770 K, from a mean speed of 5.98 km/s, which is over the single crystal's directions and weights the slowest waves most.", "Cahill's model gives 1.46 W/(m K) at 300 K for the conductivity that its lattice would have as a glass, which is roughly the least that it could have.", "Slack's formula gives 33 W/(m K) at 300 K, for 24 atoms in the primitive cell and a Grüneisen parameter of 1.25, which is only guessed from Poisson's ratio, 0.19. No scattering of phonons was calculated."]}, "run_times": {"this_calculation": ["The learned potential PET-OMat, finite-difference Hessian to precondition DFT's relaxation, 6 runs (24 atoms): 15 to 16 s each on 4 vCPUs (AMD EPYC), summing to 93 s.", "VASP, LAK relaxation in a fixed cell for the elastic constants, 6 runs (24 atoms, 60 k-points): from 12 min (4 steps) to 36 min (6 steps) on 16 vCPUs, summing to 2.2 h.", "Together these used 35 vCPU-hours."]}}